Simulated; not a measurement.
{"formula": "Cs4CdBi2", "space_group": "R-3m", "property": "band gap", "method": {"name": "HSE06, without phonons or spin–orbit coupling, but for the values that name the coupling", "program": "dft", "known_error": "In our tests on 56 compounds of Tl, Pb or Bi, HSE06 without spin–orbit coupling missed the measured gap by 0.5 eV on average, and was usually too wide."}, "notes": ["The change that spin–orbit coupling makes to the gap is from HSE06 made self-consistent with it.", "In our tests on 16 gaps under 4 eV, HSE06 with the coupling was 0.2 eV narrower than measured on average, and it can be 1 eV narrower in an ionic crystal.", "Coordinates of k are in the reciprocal axes of the conventional cell."], "values": {"band_gap_eV": 0.96, "gap_type": "indirect", "valence_top_at": "zone-boundary point k = (0.5, 0, 0.5)", "conduction_bottom_at": "Γ", "least_direct_gap_eV": 1.19, "least_direct_gap_at": "Γ", "band_gap_with_spin_orbit_eV": 0.73, "gap_type_with_spin_orbit": "direct, or nearly so", "least_direct_gap_with_spin_orbit_eV": 0.73}, "structure": {"cell": {"a": 6.586, "c": 31.517}, "sites": [["Cs", "6c", 0, 0, 0.2078], ["Cs", "6c", 0, 0, 0.3763], ["Cd", "3a", 0, 0, 0], ["Bi", "6c", 0, 0, 0.0865]], "relaxed_in": "r²SCAN+rVV10", "starting_structure": "a calculated one from the Open Quantum Materials Database"}, "ground_state": {"method": "r²SCAN+rVV10", "program": "dft", "energy_above_hull_meV_per_atom": 0, "band_gap_eV": 0.7, "band_gap_with_spin_orbit_eV": 0.53, "magnetic_order": "none"}, "notes_on_the_results": {"notes": ["The coupling changes the ground state's gap by at most a third, and on average narrows its direct gaps by under a third of the least one, so the bands are taken not to be inverted by it."]}, "run_times": {"this_property": ["HSE06 single point with band energies, 3 runs (7 atoms): from 8 s (16 k-points, bands at 2 k-points) to 11 s (49 k-points, bands at 3 k-points) on 16 vCPUs (AMD EPYC), summing to 28 s.", "HSE06+SOC single point with band energies (7 atoms, 25 k-points, bands at 1 k-point): 86 s on 16 vCPUs (Intel Xeon).", "Together these used 30 vCPU-minutes."]}}